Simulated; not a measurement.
{"formula": "ScAsO4", "space_group": "I4_1/amd", "property": "a calculation that gave no result", "of": {"calculation": "a search for hops in a learned potential", "settings": {"ion": "Sc", "by": "interstitial"}}, "method": {"name": "a search for hops in a learned potential, for the crystal as relaxed in r²SCAN", "program": "UPET 0.3.1, and the DFT code"}, "notes": ["The remaining notes are on the crystal's structure and ground state.", "The gap in r²SCAN is typically 20 to 30% too narrow, by our tests."], "structure": {"origin_choice": 2, "cell": {"a": 6.725, "c": 6.119}, "sites": [["Sc", "4a", 0, 0.75, 0.125], ["As", "4b", 0, 0.25, 0.375], ["O", "16h", 0, 0.0631, 0.1918]], "relaxed_in": "r²SCAN", "starting_structure": "a calculated one from the Materials Project"}, "ground_state": {"method": "r²SCAN", "program": "dft", "energy_above_hull_meV_per_atom": 0, "magnetic_order": "none"}, "notes_on_the_results": {"notes": ["No barrier is given for interstitial Sc, since in the learned potential PET-MAD the defect relaxes in ways that differ by 0.73 eV on like sites. So DFT had no sound path to calculate. The search ran in the learned potential PET-MAD, in a supercell of 48 atoms that repeats every 9.1 Å, with the crystal's lattice held. The interstitial and its saddles were then relaxed again in a cell of 288 atoms (15.5 Å), whose energies are given. The potential has no notion of charge. The interstitial is at (0.21, 0.11, 0.30), with 3 O at 1.88 to 2.14 Å, 4 more O at 2.22 to 2.60 Å and 2 As at 2.69 to 2.85 Å (1 atom of As has moved 1.3 Å). Energies are counted from the interstitial's lowest form. The lowest hops are one of 2.78 Å along a, with its saddle at 0.50 eV (0.78 in the smaller cell); one of 2.59 Å, at 0.50 eV (0.78 in the smaller cell); one of 1.14 Å, at 0.79 eV in the smaller cell; one of 2.10 Å, at 1.19 eV; one of 1.94 Å along a, at 1.19 eV. A saddle that is given only for the smaller cell couldn't be followed into the larger. Of 6 candidate hops, all were followed to a saddle. As the potential relaxes them, without DFT, the hops that it followed to a saddle cross the crystal in all three directions at 1.19 eV, which fails a check and may be far off. That figure doesn't count as a value. Every barrier, place, length and energy here, but the perfect crystal's, comes from structures that the learned potential relaxed and DFT didn't. Within one search, any second potential only recalculates the energies, with no atom moved, and its figures aren't given here."]}, "run_times": {"this_calculation": ["The learned potential PET-MAD, relaxations and nudged elastic bands for an interstitial's hops, then single points of the smaller cell in PET-OMat (49 atoms, at least 6 paths, minima and saddles relaxed again with 289 atoms): 87 min on 16 vCPUs (AMD EPYC)."]}}